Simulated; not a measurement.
{"formula": "Rb4La3CeSe8", "space_group": "R-3m", "property": "lattice thermal conductivity", "of": {"temperature_K": 600}, "method": {"name": "the phonons' Boltzmann equation with three-phonon, four-phonon and isotope scattering but none by spins, and wave-like tunnelling between branches, on forces from r²SCAN+rVV10", "program": "The DFT code, phono3py 4.13 and FourPhonon 1.3, with our own scripts for the force constants", "known_error": "In our test of r²SCAN near 300 K on 44 crystals that are bonded in three dimensions, it lay typically 13% above single crystals' measured values and 50% above polycrystals', and one in ten was off by a factor of 2. None of those was a metal or a magnet, or held hydrogen."}, "notes": ["La and Ce are ordered here on sites with like surroundings, over which a real sample may mix them at random. The conductivity is the ordered model's. Scattering by disorder is left out, so the disordered alloy's may be several times lower, above all where it mixes unlike masses.", "The conductivity is a mean over directions, for the perfect lattice as it is at 0 K, whether or not that survives to this temperature.", "The force constants were fitted to the forces in 84 randomly displaced supercells, with Born charges found by perturbation theory with PBEsol+U, on the crystal as relaxed in that, with a U of 4 eV on Ce.", "The forces are those of the ferromagnetic state that was calculated, at 0 K. Heat that the spins carry is left out, and so is their scattering of phonons. That scattering would lower the lattice's part, above all where the spins are disordered. In our test at 300 K, MnF₂, MnO and MnTe, and NiO and Fe₂O₃ with a U, came out at 0.7 to 1.4 times their measured conductivities, but Cr₂O₃ at 3.4 times.", "The strongest bonds set the cubic forces' share, which says little of a loosely held atom.", "The carriers' medians are weighted by the heat that each mode carries, and that of the free path needn't be the product of the other two. These medians follow whichever modes still carry the heat, so more scattering can raise them.", "Branches are counted from the lowest at each wavevector.", "The phonons' mesh has 441 wavevectors, and a listed mode's share of the heat is that of all its equivalent wavevectors together. The modes nearest Γ also stand for the longer waves that the mesh misses, so their shares, and those of the lowest frequencies, depend on the mesh. The four-phonon rates are sampled at random, so the lifetime and share of a mode that is scattered mostly that way can be far off.", "Tunnelling between branches is in the conductivity, and is left out of the shares of the heat and of the medians.", "This cell is nearly made up of copies of a smaller one, whose branches it folds together, so tunnelling's share isn't settled. In our test, on structures that a learned potential relaxed and with its forces, practically pure MgO, Si and AlN in cells of 16 to 64 atoms got 11 to 25% less conductivity than in their own cells, and up to 22% of it counted as tunnelling, against under 1%.", "An element's sites are numbered in the order in which the structure lists them.", "The heat capacity and the diffusivity too are the vibrations' alone.", "Wavevectors q are in the reciprocal axes of the conventional cell.", "The remaining notes are on the crystal's structure and ground state.", "r²SCAN leaves the 4f electron of trivalent Ce at the Fermi level, which can make an insulator a metal. A partly filled 4f shell has several states in r²SCAN, and a calculation can end in one that is up to 0.1 eV per atom above the lowest.", "r²SCAN+rVV10 can choose the wrong magnetic order, or give one to a crystal that really has none."], "caution": "The crystal's structure or ground state is in some doubt; see the notes after the results.", "structure": {"cell": {"a": 8.858, "c": 23.635}, "sites": [["Rb", "3a", 0, 0, 0], ["Rb", "9e", 0.5, 0, 0], ["La", "9d", 0.5, 0, 0.5], ["Ce", "3b", 0, 0, 0.5], ["Se", "6c", 0, 0, 0.2351], ["Se", "18h", 0.1655, 0.8345, 0.5681]], "relaxed_in": "r²SCAN+rVV10", "starting_structure": "a calculated one from the Alexandria database"}, "values": {"conductivity_W_per_m_K": 1.4, "conductivity_by_axis_W_per_m_K": {"a": 1.7, "b": 1.7, "c": 0.97}, "isotopically_pure_conductivity_W_per_m_K": 1.4, "conductivity_in_100_nm_grains_W_per_m_K": 1.2, "conductivity_by_axis_within_one_100_nm_grain_W_per_m_K": {"a": 1.5, "b": 1.5, "c": 0.77}, "frequency_below_which_heat_is_carried_in_100_nm_grains_cm-1": {"50%": 52, "90%": 103}, "percent_of_heat_by_the_lowest_three_branches_in_100_nm_grains": 47, "lattice_thermal_diffusivity_mm2_per_s": 1.2, "isochoric_heat_capacity_MJ_per_m3_K": 1.23, "heat_carriers": {"median_free_path_nm": 8.7, "median_speed_km_per_s": 1.8, "median_lifetime_ps": 4.4, "percent_of_heat_capacity_that_carries_half_the_heat": 3.8}, "frequency_below_which_heat_is_carried_cm-1": {"50%": 48, "90%": 98}, "percent_of_heat_by_frequency_cm-1": {"0 to 20": 15, "20 to 40": 22, "40 to 60": 29, "60 to 80": 17, "80 to 100": 7, "100 to 120": 2, "120 to 140": 2, "140 to 160": 3, "over 160": 2}, "percent_of_heat_by_branch": {"1": 19, "2": 17, "3": 17, "4": 7, "5": 5, "6": 3, "7 to 48": 31}, "modes_that_carry_the_most_heat": [{"branch": 1, "at": "q = (0, 1/7, 1/3)", "equivalent_wavevectors": 6, "frequency_cm-1": 14, "speed_km_per_s": 1.8, "lifetime_ps": 88, "percent_of_heat": 3.7}, {"branch": 2, "at": "q = (0, 1/7, 1/3)", "equivalent_wavevectors": 6, "frequency_cm-1": 15, "speed_km_per_s": 1.8, "lifetime_ps": 77, "percent_of_heat": 3.6}, {"branch": 3, "at": "q = (1/7, 0, 0)", "equivalent_wavevectors": 6, "frequency_cm-1": 24, "speed_km_per_s": 3.9, "lifetime_ps": 8.9, "percent_of_heat": 2.3}, {"branch": 3, "at": "q = (0, 0, 1/3)", "equivalent_wavevectors": 2, "frequency_cm-1": 16, "speed_km_per_s": 3.4, "lifetime_ps": 41, "percent_of_heat": 2.0}, {"branch": 2, "at": "q = (1/7, 0, 0)", "equivalent_wavevectors": 6, "frequency_cm-1": 14, "speed_km_per_s": 2.4, "lifetime_ps": 20, "percent_of_heat": 1.9}, {"branch": 1, "at": "q = (1/7, 0, 2/3)", "equivalent_wavevectors": 6, "frequency_cm-1": 21, "speed_km_per_s": 1.9, "lifetime_ps": 44, "percent_of_heat": 1.7}, {"branch": 3, "at": "q = (1/7, 0, 1/3)", "equivalent_wavevectors": 6, "frequency_cm-1": 27, "speed_km_per_s": 3.3, "lifetime_ps": 8.5, "percent_of_heat": 1.3}, {"branch": 3, "at": "q = (1/7, 1/7, 1/3)", "equivalent_wavevectors": 12, "frequency_cm-1": 44, "speed_km_per_s": 3.6, "lifetime_ps": 3.9, "percent_of_heat": 1.1}], "heat_capacity_weighted_anharmonic_linewidth_percent_of_frequency": 3.3, "that_linewidth_without_four_phonon_scattering_percent": 2.1, "cubic_forces_at_classical_thermal_displacements_percent_of_harmonic": 29, "four_phonon_percent_of_heat_carrying_phonons_scattering": 16, "tunnelling_percent_of_conductivity": null}, "ground_state": {"method": "r²SCAN+rVV10", "program": "dft", "energy_above_hull_meV_per_atom": 0, "magnetic_order": "ferromagnetic", "kind_of_order_is_decided_in_this_method": false}, "notes_on_the_results": {"notes": ["The conductivity would be 21% higher without four-phonon scattering, and 2% lower in the relaxation-time approximation.", "Our own correction for the longest sound waves, which phono3py's mesh samples poorly, gives 7% of the conductivity.", "The grains' walls are taken to scatter every phonon. The conductivity in grains includes 0.22 W/(m K) of tunnelling, which was calculated again with the walls' scattering added to the modes' widths. The values by axis within one grain include tunnelling.", "Tunnelling isn't calculated again for the mean values without four-phonon scattering and with one isotope of each element, but is held at 0.22 W/(m K).", "By the fitted force constants, the lowest optical mode at Γ is 54 cm⁻¹, with 37% of its kinetic energy on La, 34% on Se (29% on Se2) and 28% on Rb (21% on Rb2); and the lowest mode of the waves that double the cell, at q = (0, 0, 3/2), is 35 cm⁻¹, moving the atoms mostly perpendicular to c, with 46% of its kinetic energy on Se (35% on Se2 and 11% on Se1), 40% on La and 14% on Ce. Under 40 cm⁻¹ the fit can be off by tens of cm⁻¹, and can hide a weak instability. A mode can be low because its atoms are heavy, so these shares needn't show which atom is held most loosely.", "A separate calculation of its harmonic spectrum, by frozen waves, found no imaginary mode at its own wavevectors.", "The remaining notes are on the crystal's structure and ground state.", "The magnetic order is undecided, since the lowest states are too close to rank with confidence. The spins lie 8.9 Å or more apart and hardly couple, so they would be paramagnetic at all but the lowest temperatures.", "Beside the open 4f shell of trivalent Ce, the gap in r²SCAN+rVV10 usually opens at the 4f levels, and one of this size was typically a third of HSE06's in our tests."]}, "run_times": {"this_property": ["Drawing of randomly displaced supercells: 1 s on 4 vCPUs (Intel Xeon).", "r²SCAN+rVV10 single point, 88 runs (spin-polarised): from 45 s (48 atoms, 4 k-points) to 7.4 min (80 atoms, 6 k-points) on 16 vCPUs, summing to 3.7 h.", "PBEsol+U single point, 5 runs (16 atoms, spin-polarised): from 19 s (16 k-points, light settings) to 65 s (108 k-points) on 4 vCPUs (Intel Xeon), summing to 2.9 min.", "PBEsol+U search for the lowest filling of the orbitals, 2 runs (16 atoms, 9 k-points, spin-polarised, light settings): 19 to 85 s each on 4 vCPUs (Intel Xeon).", "PBEsol+U relaxation (16 atoms, 25 k-points, spin-polarised, 5 steps): 73 s on 16 vCPUs (Intel Xeon).", "PBEsol+U single point with band energies, 2 runs (16 atoms, 108 k-points, spin-polarised): 27 s (bands at 3 k-points) and 40 s (bands at 28 k-points) on 16 vCPUs (Intel Xeon).", "PBEsol+U DFPT permittivity and Born charges with their ground state (16 atoms, 3×3×3 k-mesh, 6×6×6 k-mesh for the field's response in a reduced basis, spin-polarised): 5.3 min on 32 vCPUs (Intel Xeon).", "phono3py and FourPhonon, phonon Boltzmann transport with three-phonon scattering and randomly sampled four-phonon processes, after a fit of force constants to given forces (16 atoms, 441 three-phonon q-points): 2.9 min on 16 vCPUs (AMD EPYC).", "Together these used 64 vCPU-hours."]}}